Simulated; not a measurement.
{"formula": "K2NpTiO6", "space_group": "Fm-3m", "property": "band gap", "method": {"name": "HSE06, without phonons or spin–orbit coupling", "program": "dft", "known_error": "We have no test on such magnets, and in our tests on four magnetic dioxides of actinides HSE06 missed the measured gap by 0.3 eV on average."}, "notes": ["Whether the gap is direct is judged in the zone of the magnetic cell, which is twice as large as the crystal's primitive cell and folds its bands.", "Spin–orbit coupling, which is left out, splits a partly filled f shell, and may change this gap markedly.", "The remaining notes are on the crystal's structure and ground state.", "A partly filled 5f shell has several states in r²SCAN, and a calculation can end in one that is up to 0.1 eV per atom above the lowest, with another gap and another ranking of the magnetic orders.", "The ground state's moments on neptunium are the spins alone, without the orbital moments that spin–orbit coupling brings. The real moments on neptunium, and their order, may be quite different, or they may vanish.", "r²SCAN puts the filled 5f levels of neptunium too high and the empty ones too low, so the real gap may be much wider than r²SCAN's, as it was by 1.5 to 2 eV in our tests of three dioxides.", "r²SCAN can choose the wrong magnetic order, or give one to a crystal that really has none."], "values": {"band_gap_eV": 3.25, "gap_type": "indirect, but nearly direct", "least_direct_gap_eV": 3.26, "band_gap_with_spin_orbit_eV": null}, "structure": {"cell": {"a": 8.094}, "sites": [["K", "8c", 0.25, 0.25, 0.25], ["Np", "4a", 0, 0, 0], ["Ti", "4b", 0.5, 0.5, 0.5], ["O", "24e", 0.2557, 0, 0]], "relaxed_in": "r²SCAN", "starting_structure": "a calculated one from the Alexandria database"}, "ground_state": {"method": "r²SCAN", "program": "dft", "energy_above_hull_meV_per_atom": 30, "band_gap_eV": 1.91, "band_gap_with_spin_orbit_eV": 1.71, "magnetic_order": "antiferromagnetic"}, "notes_on_the_results": {"notes": ["HSE06 with spin–orbit coupling isn't set up here for magnets. The change that the coupling makes in r²SCAN would leave a gap of 3.04 eV, but what it does to this partly filled shell there needn't hold in HSE06."]}, "run_times": {"this_property": ["HSE06 single point with band energies, 2 runs (20 atoms, 32 k-points, bands at 1 k-point, spin-polarised): 99 s to 2.5 min each on 16 vCPUs (Intel Xeon).", "PBEsol+U single point, 2 runs (20 atoms, 16 k-points, spin-polarised): 7 to 10 s each on 4 vCPUs (Intel Xeon).", "PBEsol+U search for the lowest filling of the orbitals (20 atoms, 16 k-points, spin-polarised, light settings): 11 s on 4 vCPUs (Intel Xeon).", "Together these used 68 vCPU-minutes."]}}